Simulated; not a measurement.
{"formula": "CH10Cl3MnNO2", "space_group": "P2_1/c", "property": "band gap and magnetic moments under pressure", "method": {"name": "r²SCAN+U+rVV10 (U = 1.7 eV on Mn), from cells of slightly less and more volume with the shape and atoms relaxed, at 0 K", "program": "dft", "known_error": "In our tests of r²SCAN on nine mostly stiff crystals without moments, the gap's dE/d ln V was on average 1.0 eV from the measured one and its dE/dP 7 meV per GPa, though a soft crystal's error per GPa can be many times that, and those tests say nothing of a magnet's slopes."}, "notes": ["Its molecules, chains or layers are only weakly bound to one another, so the modulus, and any slope per GPa, is rough.", "The remaining notes are on the crystal's structure and ground state.", "In our tests on oxides of divalent Mn or Ni, the gap in r²SCAN with a U was mostly too narrow, by up to 1.8 eV.", "r²SCAN+U+rVV10 can choose the wrong magnetic order, or give one to a crystal that really has none."], "structure": {"cell": {"a": 7.688, "b": 8.988, "c": 11.375, "beta": 90.06}, "sites": [["N", "4e", 0.0673, 0.1692, 0.2907], ["H", "4e", 0.0262, 0.6218, 0.2626], ["H", "4e", 0.0845, 0.1833, 0.9337], ["H", "4e", 0.1021, 0.6597, 0.6575], ["H", "4e", 0.1449, 0.086, 0.324], ["H", "4e", 0.0909, 0.6868, 0.0598], ["H", "4e", 0.1434, 0.235, 0.2377], ["H", "4e", 0.3195, 0.0099, 0.05], ["H", "4e", 0.297, 0.6694, 0.8759], ["H", "4e", 0.3389, 0.1744, 0.0917], ["H", "4e", 0.3222, 0.5229, 0.9485], ["Mn", "4e", 0.4659, -0.0045, 0.7513], ["C", "4e", 0.0159, 0.7402, 0.6161], ["O", "4e", 0.3334, 0.0721, 0.12], ["O", "4e", 0.3178, 0.5619, 0.8682], ["Cl", "4e", 0.238, 0.0861, 0.6103], ["Cl", "4e", 0.2383, 0.602, 0.3893], ["Cl", "4e", 0.4896, 0.2533, 0.3508]], "relaxed_in": "r²SCAN+U+rVV10 (U = 1.7 eV on Mn)", "starting_structure": "a calculated one from the Materials Project"}, "values": {"gap_slope_with_pressure_meV_per_GPa": 87.0, "gap_slope_with_log_volume_eV": -1.68, "least_direct_gap_slope_with_log_volume_eV": -1.7, "log_moment_slope_with_log_volume": 0.01, "hydrostatic_bulk_modulus_GPa": 19.3}, "ground_state": {"method": "r²SCAN+U+rVV10", "program": "dft", "energy_above_hull_meV_per_atom": 24, "band_gap_eV": 4.74, "magnetic_order": "antiferromagnetic"}, "notes_on_the_results": {"notes": ["With 2% less and more volume (steps of 0.02 in ln V), and the shape and atoms relaxed, in the same magnetic order, the pressure changes by +0.40 and −0.37 GPa, which is a bulk modulus of 19.3 GPa. Each 1% of volume changes a by 0.50%, b by 0.16% and c by 0.34%, and the angles too.", "The r²SCAN+U+rVV10 gap changes by +33 meV when squeezed and by −34 meV when stretched, so dE/d ln V is −1.68 eV and dE/dP is 87.0 meV per GPa.", "The least direct gap changes by +33 meV when squeezed and by −35 meV when stretched, so its dE/d ln V is −1.70 eV and its dE/dP is 88.4 meV per GPa.", "The integral of the spin density's size, which is 0.27 μB per atom, changes by −0.02% when squeezed and by +0.02% when stretched, so d ln m/d ln V is 0.01."]}, "run_times": {"this_property": ["r²SCAN+U+rVV10 relaxation in a fixed cell, 7 runs (72 atoms, 60 k-points, spin-polarised): from 3.1 min (4 steps) to 6.8 min (8 steps) on 16 vCPUs (AMD EPYC), summing to 32 min.", "r²SCAN+U+rVV10 single point with band energies, 3 runs (72 atoms, 60 k-points, bands at 21 k-points, spin-polarised): 90 s to 1.7 min each on 16 vCPUs (AMD EPYC), summing to 4.8 min.", "Together these used 9.9 vCPU-hours."]}}